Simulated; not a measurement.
{"title": "On α-cristobalite SiO₂(101) with 4.9 F per nm², one Si atom takes 1 hfac in exchange for the surface's halide", "sort": "ligand exchange", "process": "A model of a step in thermal atomic layer etching. Materials and reagents are varied systematically, so this pair needn't be a known or workable etch.", "surface": "α-cristobalite SiO₂(101) with 4.9 F per nm². The reacting atom is one of the top Si atoms, chosen for its bonds to F. It starts with 3 O and 1 F as neighbours, of which 1 F is terminal.", "notation": "Each energy is that of its equation's right side less the left, so it's negative where energy is released. What isn't in square brackets is a gas. hfac is hexafluoroacetylacetonate.", "series": [{"series": "On fluorides and fluorinated surfaces, a metal atom takes 1 hfac in exchange for the surface's halide", "what_changes": "the surface", "here": "α-cristobalite SiO₂(101) with 4.9 F per nm²"}, {"series": "On α-cristobalite SiO₂(101) with 4.9 F per nm², one Si atom takes 1 of an anionic ligand in exchange for the surface's halide", "what_changes": "the ligand", "here": "hfac"}], "method": {"slab": "The slab was cut from the bulk crystal, with two sheets of tetrahedra. Its lowest layers are held at the bulk's places, and their cut bonds are capped with H. Its top was annealed with the learned potential PET-MAD-S 1.6, and r²SCAN+rVV10 then chose among several forms. For this record DFT relaxed all but the 40 held atoms of the slab's 104 (Si₃₂H₈O₅₆F₈), in a periodic cell of 12.86 by 12.86 Å at 99° (1.63 nm²) that is 27.5 Å high.", "dft": "Plane-wave PAW DFT in our DFT code, with a cutoff of 570 eV (around which the plane waves fade out), the Γ point alone, Gaussian smearing of 0.02 eV and a dipole correction. Each gas is one molecule in a box, at the same cutoff. Structures were converged on r²SCAN+rVV10's own forces, to 0.03 eV/Å unless a doubt says otherwise, by our optimiser, in which a learned potential only chooses the next point. Each energy is then a single point with a search for lower electronic states, magnetic ones included. The values in HSE06-D3(BJ), rev-vdW-DF2, RPBE and ωB97M-V are such single points on r²SCAN+rVV10's structures, and not those methods' own minima or saddles. RPBE has no dispersion term, so can put a state that dispersion binds, as it does a large adsorbed molecule, far too high.", "search": "Each changed surface was searched with the potential PET-MAD-S 1.6, learned from r²SCAN without spin, with D3(BJ) added, in 144 relaxations from random starts, short hot dynamics, ligands placed anew and hops of anions. Only forms in which every ligand is whole and bonded to the reacting atom, and no other metal atom has moved by over 1.6 Å, were counted. Molecules' shapes and spins were searched with the learned potential OrbMol-v2. DFT relaxed the lowest one or few of each, and its own lowest is given. A lower form may exist."}, "known_errors": ["This sort missed our check against the temperatures at which chlorosilanes and TiCl₄ begin to etch fluoride powders, which tests only an order. Over 17 cases, the energy of an atom's whole removal from one flat face in r²SCAN+rVV10 put 28 of 38 like pairs (74%) in the measured order, where the mark was 75% and chance gives 50%. Those cases rest on seven slabs, and no other ligand or sort of surface was tested.", "A search with twice the effort and another seed led DFT to a form of one of the changed surfaces over 0.1 eV lower in 11 of 46 repeated cases (by up to 1.33 eV). Those repeats were made without any deeper search. On halides, slabs with 1.5 to 2.1 times the atoms changed 12 cases' energies by 0.076 eV on average (2.1% of their mean size), and by at most 0.22. VASP, on the same structures and where it found the same total moments, changed 26 cases' energies by 0.035 eV on average (1.3% of their mean size), and by at most 0.18. A finer k-mesh changed 24 cases' energies by 0.007 eV on average (0.2% of their mean size), and by at most 0.08.", "With two or more ligands on the atom, one search alone can miss a far lower form. ", "Molecules and crystals passed our check of the changes between like cases, against measured or tabulated enthalpies, which include the vibrations that these energies lack. r²SCAN+rVV10's mean errors, with their shares of the enthalpies' mean size, were 0.17 eV (5%) for 19 sublimations of halides, 0.10 eV (9%) for 13 gaseous dimers and adducts, 0.31 eV (33%) for 9 gas reactions that each exchange two to four F for Cl (half of it from InF₃ alone) and 0.33 eV (35%) for 4 reactions that form gaseous acetylacetonates. In the first two groups its values mostly lie above the enthalpies. On r²SCAN+rVV10's structures the four shares were 4, 8, 50 and 52% in HSE06-D3(BJ); 11, 10, 39 and 46% in rev-vdW-DF2; 43, 42, 41 and 53% in RPBE; 4, 5, 35 and 24% in ωB97M-V.", "Energies are electronic ones, extrapolated to no smearing, with no zero-point, thermal or entropy terms and no spin–orbit coupling. They hold for this slab and coverage, and the slab's size wasn't varied for this case.", "These are differences between minima. No barrier was calculated, nor any decomposition of the ligands, and each gas is the one written molecule, though some would condense or form larger ones."], "values": [{"quantity": "energy to take up the last ligand from its acid", "definition": "[the starting surface] + Hhfac → [the surface with 1 hfac on its Si atom and 1 F fewer] + HF", "eV": {"r²SCAN+rVV10": 0.64, "HSE06-D3(BJ)": 0.62, "rev-vdW-DF2": 0.71, "RPBE": 1.35, "ωB97M-V": 0.48}, "agreement": "The 4 methods with dispersion agree on the sign, and span 0.23 eV, or 36% of r²SCAN+rVV10's value. RPBE, without dispersion, has the same sign as r²SCAN+rVV10."}], "states": {"about": "All of these are r²SCAN+rVV10's, unless a key names another method. An atom's number is its place in the cell, and a bonded neighbour is any atom within about 1.3 times the sum of the covalent radii. A slab's gap and edges are those of the whole thin slab at its k-points, surface states and underside included, so they aren't the material's own. The dipole is the whole cell's, and is positive where its positive end is on top. Numbers differ from state to state. Positions are those of the reacting atom, its ligands and their bonded neighbours, or of the atoms around a vacancy, with the vacuum along +z.", "each": [{"state": "the starting surface", "formula": "Si₃₂H₈O₅₆F₈", "bonded_neighbours_Å": {"Si82": "F102 1.57, O86 1.61, O80 1.61, O58 1.62"}, "bonds_that_tie_it_to_the_surface_Å": {"Si82": [1.61, 1.61, 1.62]}, "bader_charges_e": {"Si82": 3.37}, "gap_eV": {"r²SCAN+rVV10": 7.07, "HSE06-D3(BJ)": 8.23}, "band_edges_from_the_vacuum_eV": {"r²SCAN+rVV10": {"highest_filled": -9.39, "lowest_empty": -2.32}, "HSE06-D3(BJ)": {"highest_filled": -10.29, "lowest_empty": -2.06}}, "dipole_e_Å": -1.07, "positions_Å": "O58 3.66 1.54 11.73; O80 2.19 3.58 12.39; Si82 3.50 2.74 12.79; O86 4.80 3.69 12.83; F102 3.30 2.15 14.23"}, {"state": "the surface with 1 hfac on its Si atom and 1 F fewer", "formula": "Si₃₂C₅H₉O₅₈F₁₃", "other_starts_relaxed_by_dft_lie_higher_by_eV": [0.17, 0.2], "bonded_neighbours_Å": {"Si82": "O86 1.60, O80 1.61, O58 1.62, O104 1.65"}, "bonds_that_tie_it_to_the_surface_Å": {"Si82": [1.6, 1.61, 1.62]}, "ligands'_bonds_to_metal_atoms_Å": ["hfac: O104–Si82 1.65"], "rise_from_its_starting_place_Å": 0.02, "bader_charges_e": {"Si82": 3.37, "O104": -1.42, "O116": -1.15, "sum over the ligands": -0.85}, "gap_eV": {"r²SCAN+rVV10": 3.54, "HSE06-D3(BJ)": 4.83}, "band_edges_from_the_vacuum_eV": {"r²SCAN+rVV10": {"highest_filled": -7.66, "lowest_empty": -4.11}, "HSE06-D3(BJ)": {"highest_filled": -8.55, "lowest_empty": -3.72}}, "dipole_e_Å": -0.86, "positions_Å": "O58 3.64 1.48 11.78; O80 2.17 3.52 12.37; Si82 3.50 2.73 12.82; O86 4.87 3.55 12.79; O104 3.28 2.02 14.29; C105 2.56 2.20 15.38; C106 2.24 0.85 16.02; F107 1.57 0.07 15.16; F108 1.51 0.98 17.13; F109 3.38 0.23 16.34; C110 2.15 3.35 15.95; C111 2.54 4.65 15.45; C112 2.15 5.85 16.36; F113 0.92 5.70 16.87; F114 3.01 5.92 17.39; F115 2.20 7.00 15.69; O116 3.18 4.87 14.45; H117 1.56 3.29 16.85"}, {"state": "Hhfac", "formula": "C₅H₂O₂F₆", "bonded_neighbours_Å": {"H1": "O14 1.01"}, "bader_charges_e": {"H1": 0.65, "O14": -1.16}}, {"state": "HF", "formula": "HF", "bonded_neighbours_Å": {"H1": "F2 0.92"}, "bader_charges_e": {"H1": 0.72, "F2": -0.72}}]}, "run_times": ["r²SCAN+rVV10 relaxation in our DFT code, with the learned potential PET-MAD choosing the steps, 4 runs (104 to 117 atoms): 38 to 85 s each on 16 vCPUs (AMD EPYC).", "r²SCAN+rVV10 single point in our DFT code, with a search for lower electronic states, 4 runs (104 to 117 atoms): 71 to 164 s each on 16 vCPUs (AMD EPYC).", "search for low forms with the learned potential PET-MAD and D3(BJ) (104 atoms): 2,280 s on 32 vCPUs (AMD EPYC).", "rev-vdW-DF2 single point in our DFT code, with a search for lower electronic states, 2 runs (104 to 117 atoms): 32 to 120 s each on 16 vCPUs (AMD EPYC, Intel Xeon).", "RPBE single point in our DFT code, with a search for lower electronic states, 2 runs (104 to 117 atoms): 24 to 43 s each on 16 vCPUs (AMD EPYC).", "HSE06-D3(BJ) single point in our DFT code, with a search for lower electronic states (104 atoms): 127 s on 16 vCPUs (AMD EPYC).", "ωB97M-V single point in our DFT code, with a search for lower electronic states (104 atoms): 360 s on 16 vCPUs (AMD EPYC).", "search for low forms with the learned potential PET-MAD and D3(BJ) (117 atoms): 1,697 s on 16 vCPUs (AMD EPYC).", "HSE06-D3(BJ) single point in our DFT code, with a search for lower electronic states (117 atoms): 17 s on one H200.", "ωB97M-V single point in our DFT code, with a search for lower electronic states (117 atoms): 45 s on one H200.", "search for a molecule's low forms with the learned potential OrbMol-v2, 2 runs (2 to 15 atoms): 16 to 82 s each on 8 vCPUs (AMD EPYC).", "r²SCAN+rVV10 relaxation of a molecule in our DFT code, with the learned potential OrbMol-v2 choosing the steps, 2 runs (2 to 15 atoms): 12 to 27 s each on 16 vCPUs (AMD EPYC).", "r²SCAN+rVV10 single point of a molecule in our DFT code, with a search for lower electronic states (15 atoms): 29 s on 16 vCPUs (AMD EPYC).", "rev-vdW-DF2 single point of a molecule in our DFT code, with a search for lower electronic states (15 atoms): 20 s on 16 vCPUs (AMD EPYC).", "RPBE single point of a molecule in our DFT code, with a search for lower electronic states (15 atoms): 13 s on 16 vCPUs (AMD EPYC).", "HSE06-D3(BJ) single point of a molecule in our DFT code, with a search for lower electronic states (15 atoms): 19 s on one H200.", "ωB97M-V single point of a molecule in our DFT code, with a search for lower electronic states (15 atoms): 22 s on one H200.", "r²SCAN+rVV10 single point of a molecule in our DFT code, with a search for lower electronic states (2 atoms): 32 s on 8 vCPUs (AMD EPYC).", "rev-vdW-DF2 single point of a molecule in our DFT code, with a search for lower electronic states (2 atoms): 18 s on 8 vCPUs (AMD EPYC).", "RPBE single point of a molecule in our DFT code, with a search for lower electronic states (2 atoms): 9 s on 8 vCPUs (AMD EPYC).", "HSE06-D3(BJ) single point of a molecule in our DFT code, with a search for lower electronic states (2 atoms): 19 s on 8 vCPUs (AMD EPYC).", "ωB97M-V single point of a molecule in our DFT code, with a search for lower electronic states (2 atoms): 66 s on 8 vCPUs (AMD EPYC)."]}